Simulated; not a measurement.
{"material": "amorphous SiO₂/largely crystalline HfO₂ with an oxide layer of 75% Tb and 25% Ti", "family": "dipole layers between amorphous silica and largely crystalline hafnia", "design": {"dopant": "Ti", "codopant": "Tb", "share": 75}, "added_cations_1e14_per_cm2": {"Tb": 5.44, "Ti": 1.81}, "method": "Learned potentials made this structure. NEP89 quenched the two films, and PET-MAD relaxed them, and then, with every mass set to 25 u, melted the middle of the stack at 5000 K, held it at 3200 K for 4.5 ps, cooled it to 1400 K in 9 ps and then to 100 K, and relaxed it. r²SCAN in our DFT code at 500 eV (PAW, Γ point, dipole correction) then relaxed it for up to 12 steps, towards 0.12 eV/Å. Atoms tagged 0 stayed where the potentials put them, and those tagged 2 moved as one body. The undoped stacks' and crystalline oxides' values were calculated beforehand in our DFT code, with the same PAW files. A threshold shift is the vacuum step of a blank, which is the same stack with a layer of HfO₂, less this stack's. The learned potential is poor for open 4f shells, so it melted Y in place of Tb, and only the DFT relaxation tells the two apart. There Tb is trivalent, with its 4f electrons held in the core, so their levels are left out of the gap.", "check_against_measurements": "This method missed its check: for six elements, differences between mean shifts were 0.32 V off, where 0.25 was allowed and predicting no change gives 0.44. That supports a large change's direction, and not its size. The other quantities are unchecked. No measured shift was compared for Tb. Measured with Ti alone, in other stacks: about +0.25 V for 1 nm of its oxide (Maeng et al., Applied Physics Letters 96, 082905, 2010).", "limits": "There is no silicon channel, gate metal or fixed charge, and the layer was put at the interface by hand. The potentials have no explicit long-range electrostatics. PET-MAD's energies favour large dipoles more than r²SCAN's do, so it probably exaggerates differences between layers. The slab's free faces can set its gap. The melt's height is fixed by an assumed volume for each oxide, which the added thickness mostly repeats.", "note": "This is one small glass. Its step scatters from glass to glass by 0.6 to 1.2 V, depending on the layer, so only the mean of many is a prediction. A state's shares are as our DFT code divides it among the atoms, and another division would give other shares.", "caution": "Some of these results are doubtful; see the notes after them.", "zero_of_the_shifts": "The blank only adds HfO₂ to HfO₂, which should shift nothing, yet its vacuum step lies 0.26 ± 0.05 V from that of the stack with no layer, for an unknown cause. So the zero of these shifts is unsure by about that much, and those from the blank were mostly more negative than the measured ones. This layer's mean shift is negative from the blank and positive from the stack with no layer, so the calculation doesn't show which way it moves a threshold.", "threshold_shift_of_all_cells_V": {"mean": -0.257, "standard_error": 0.068, "cells": 128, "mean_from_the_stack_with_no_layer": 0.008}, "r2SCAN": {"vacuum_step_hafnia_less_silica_eV": -0.488, "slab_gap_eV": 3.209, "highest_filled_state_shares": {"Si": 0.0, "O": 0.94, "Hf": 0.03, "Ti": 0.0, "Tb": 0.03}, "lowest_empty_state_shares": {"Si": 0.02, "O": 0.21, "Hf": 0.0, "Ti": 0.75, "Tb": 0.01}, "threshold_shift_V": -1.487, "largest_force_left_eV_per_angstrom": 0.105, "dopants": {"Tb": {"effective_coordination_number": 5.25, "oxygen_bond_angstrom": 2.259, "share_of_its_oxygens_on_Si": 0.71, "share_of_its_oxygens_on_Hf": 0.32}, "Ti": {"effective_coordination_number": 4.25, "oxygen_bond_angstrom": 1.852, "share_of_its_oxygens_on_Si": 0.6, "share_of_its_oxygens_on_Hf": 0.2}}, "Si_O_Si_bridges": 37, "oxygens_on_one_Si": 21, "O_O_bonds": 0}, "structure_from_the_learned_potentials": {"cell_angstrom": [10.5, 10.5, 29.0], "elements": "Si Si O O O Si O Si Si O O Si O O Si O O O O O O Si O O Si Si Si Si O O O Si O O O O Si O Si O O O O O Si O O O Si O O Si O Si O O Si O O O Si O Si O O O O O Si O Si O O O O Hf O Hf O Hf O O Hf O Hf Hf O O Hf O O O Hf O Hf O Hf O O O Hf O Hf O Hf Hf O Hf O O O O O O O O O O O O Hf O O O O Hf Hf O O Hf O O O Hf Hf Hf O Hf O O Hf O O O Ti Ti Tb O O O O Tb Tb O Tb O O O O O Tb O O Tb O", "tags": "011011000100011110110110101111011001110111111100100100111010000011000100212111112222122221121212211111221112212111212121221212121222212221112211111111111111111111111", "positions_angstrom": [[5.265, 9.789, 6.136], [7.467, 5.832, 9.183], [4.83, 7.645, 13.3], [4.364, 3.748, 6.54], [8.688, 5.458, 10.544], [3.433, 7.328, 14.003], [2.082, 4.79, 7.191], [4.171, 7.804, 8.149], [0.012, 1.104, 6.862], [1.825, 8.909, 11.227], [4.382, 6.175, 7.868], [0.307, 8.926, 5.871], [2.952, 1.602, 7.346], [1.417, 4.439, 13.611], [9.046, 8.941, 11.094], [7.182, 9.781, 18.206], [9.423, 5.403, 13.331], [5.263, 8.869, 7.513], [10.094, 3.116, 10.98], [4.089, 1.691, 17.87], [6.665, 4.502, 8.661], [3.139, 9.496, 10.496], [1.816, 2.924, 9.093], [0.81, 10.486, 5.974], [8.74, 6.956, 17.281], [8.231, 9.89, 6.108], [1.248, 8.709, 15.141], [8.64, 6.263, 12.28], [3.307, 5.13, 11.773], [1.898, 0.566, 12.607], [0.596, 0.721, 8.361], [6.262, 2.854, 13.714], [3.363, 2.616, 12.286], [3.448, 6.298, 5.5], [4.139, 8.991, 5.21], [2.164, 6.883, 13.084], [0.989, 9.782, 12.345], [7.409, 2.346, 10.164], [2.056, 1.378, 8.679], [7.137, 6.651, 12.704], [9.398, 8.419, 9.62], [6.006, 8.146, 16.329], [6.525, 6.893, 9.88], [10.077, 10.164, 11.561], [10.196, 4.539, 10.323], [5.277, 4.111, 13.311], [1.498, 8.148, 5.08], [10.365, 4.466, 8.667], [1.824, 5.43, 12.4], [6.758, 9.815, 5.449], [2.825, 8.132, 7.291], [6.224, 3.179, 9.546], [8.307, 6.558, 7.96], [2.994, 7.885, 5.683], [3.922, 8.26, 9.708], [2.828, 0.337, 9.649], [4.314, 3.912, 11.981], [8.932, 0.849, 6.499], [1.175, 9.853, 16.226], [9.318, 9.075, 5.182], [3.603, 5.219, 6.76], [0.397, 2.699, 6.752], [4.455, 2.186, 7.147], [5.073, 0.924, 6.31], [5.23, 3.764, 10.694], [0.808, 5.462, 11.105], [5.297, 2.321, 8.546], [10.45, 8.149, 7.289], [1.056, 3.74, 7.861], [4.293, 9.884, 11.579], [9.045, 8.014, 8.119], [8.076, 9.159, 7.541], [2.072, 5.665, 23.86], [5.762, 1.543, 12.854], [9.068, 5.664, 23.857], [8.727, 10.242, 17.047], [2.001, 2.01, 16.179], [3.842, 5.75, 19.672], [9.974, 0.958, 17.975], [7.328, 0.526, 19.838], [9.061, 2.855, 23.916], [2.067, 0.414, 23.866], [0.319, 1.706, 23.494], [0.323, 0.452, 21.911], [8.935, 3.087, 18.437], [9.074, 9.544, 22.397], [9.073, 0.416, 23.868], [0.318, 3.179, 22.108], [3.82, 6.954, 23.492], [5.519, 1.716, 20.043], [5.536, 6.96, 19.96], [5.57, 8.104, 23.92], [7.134, 5.674, 19.812], [5.565, 0.414, 23.853], [2.581, 6.347, 16.852], [7.328, 0.447, 21.91], [2.071, 4.292, 22.389], [9.02, 4.736, 20.182], [2.188, 4.529, 20.324], [3.988, 9.565, 18.18], [5.588, 2.967, 18.548], [9.325, 8.405, 16.889], [9.065, 4.29, 22.391], [7.306, 5.701, 21.91], [0.468, 5.37, 19.635], [3.763, 0.389, 19.718], [9.051, 1.937, 20.111], [5.563, 4.294, 22.393], [2.072, 2.856, 23.917], [7.579, 7.093, 18.431], [2.07, 8.107, 23.918], [2.02, 1.627, 19.345], [1.989, 9.846, 20.289], [5.598, 9.71, 20.241], [7.324, 8.425, 22.108], [7.221, 4.3, 18.318], [5.565, 5.662, 23.871], [7.316, 1.806, 18.132], [3.808, 0.445, 21.905], [1.042, 7.176, 15.689], [5.571, 9.536, 22.389], [5.562, 2.854, 23.917], [1.979, 6.528, 18.84], [3.821, 8.421, 22.1], [4.282, 6.766, 17.869], [3.815, 1.705, 23.486], [2.26, 3.012, 17.838], [3.817, 3.169, 22.092], [5.504, 4.41, 20.204], [7.319, 6.954, 23.494], [0.323, 8.425, 22.098], [0.324, 5.702, 21.905], [7.312, 3.174, 22.098], [0.257, 0.582, 19.851], [0.323, 6.958, 23.488], [2.072, 9.542, 22.391], [3.824, 5.698, 21.909], [5.638, 8.33, 18.307], [9.983, 1.952, 13.82], [2.902, 8.677, 14.803], [7.316, 1.708, 23.489], [9.075, 8.104, 23.92], [6.563, 2.765, 15.282], [3.888, 4.245, 18.204], [8.546, 2.296, 14.949], [4.045, 0.922, 12.727], [3.234, 0.152, 16.382], [8.253, 6.236, 15.894], [1.718, 4.657, 16.551], [8.268, 0.561, 15.36], [3.849, 6.263, 15.169], [5.913, 8.151, 11.461], [8.733, 1.698, 11.697], [9.3, 3.337, 16.269], [10.271, 5.219, 15.335], [7.599, 9.57, 11.333], [0.534, 9.056, 13.722], [3.734, 0.908, 14.422], [9.413, 7.657, 11.996], [0.416, 3.627, 18.638], [6.209, 6.632, 14.935], [9.92, 6.008, 17.879], [9.108, 9.841, 20.244], [1.596, 2.294, 14.032], [7.798, 2.998, 13.199]]}, "structure_after_r2SCAN": {"cell_angstrom": [10.5, 10.5, 29.0], "elements": "Si Si O O O Si O Si Si O O Si O O Si O O O O O O Si O O Si Si Si Si O O O Si O O O O Si O Si O O O O O Si O O O Si O O Si O Si O O Si O O O Si O Si O O O O O Si O Si O O O O Hf O Hf O Hf O O Hf O Hf Hf O O Hf O O O Hf O Hf O Hf O O O Hf O Hf O Hf Hf O Hf O O O O O O O O O O O O Hf O O O O Hf Hf O O Hf O O O Hf Hf Hf O Hf O O Hf O O O Ti Ti Tb O O O O Tb Tb O Tb O O O O O Tb O O Tb O", "tags": "011011000100011110110110101111011001110111111100100100111010000011000100212111112222122221121212211111221112212111212121221212121222212221112211111111111111111111111", "positions_angstrom": [[5.265, 9.789, 6.136], [7.421, 5.853, 9.151], [4.673, 7.56, 13.265], [4.364, 3.748, 6.54], [8.583, 5.439, 10.482], [3.265, 7.239, 13.929], [2.082, 4.79, 7.191], [4.171, 7.804, 8.149], [0.012, 1.104, 6.862], [1.681, 8.885, 11.115], [4.382, 6.175, 7.868], [0.307, 8.926, 5.871], [2.952, 1.602, 7.346], [1.281, 4.411, 13.485], [8.894, 8.902, 11.076], [6.907, 9.524, 18.015], [9.248, 5.269, 13.19], [5.263, 8.869, 7.513], [10.009, 3.108, 10.942], [3.789, 1.456, 17.736], [6.665, 4.502, 8.661], [3.042, 9.46, 10.471], [1.819, 2.923, 9.092], [0.81, 10.486, 5.974], [8.486, 6.743, 17.132], [8.231, 9.89, 6.108], [1.02, 8.523, 15.05], [8.455, 6.178, 12.206], [3.173, 5.089, 11.649], [1.736, 0.518, 12.552], [0.596, 0.721, 8.361], [6.072, 2.79, 13.649], [3.215, 2.571, 12.168], [3.448, 6.298, 5.5], [4.139, 8.991, 5.21], [2.036, 6.871, 12.939], [0.858, 9.718, 12.272], [7.362, 2.349, 10.145], [2.056, 1.378, 8.679], [6.93, 6.488, 12.594], [9.358, 8.397, 9.628], [5.774, 7.894, 16.176], [6.457, 6.931, 9.787], [9.934, 10.11, 11.538], [10.105, 4.532, 10.291], [5.096, 4.061, 13.26], [1.498, 8.148, 5.08], [10.365, 4.466, 8.667], [1.701, 5.411, 12.299], [6.758, 9.815, 5.449], [2.825, 8.132, 7.291], [6.192, 3.2, 9.542], [8.307, 6.558, 7.96], [2.994, 7.885, 5.683], [3.866, 8.248, 9.693], [2.824, 0.334, 9.647], [4.168, 3.868, 11.896], [8.932, 0.849, 6.499], [0.892, 9.625, 16.164], [9.318, 9.075, 5.182], [3.603, 5.219, 6.76], [0.397, 2.699, 6.752], [4.455, 2.186, 7.147], [5.073, 0.924, 6.31], [5.166, 3.767, 10.665], [0.677, 5.502, 11.031], [5.297, 2.321, 8.546], [10.45, 8.149, 7.289], [1.056, 3.74, 7.861], [4.142, 9.795, 11.617], [9.045, 8.014, 8.119], [8.076, 9.159, 7.541], [1.789, 5.343, 23.658], [5.589, 1.5, 12.763], [8.785, 5.343, 23.655], [8.404, 10.02, 16.824], [1.69, 1.776, 16.086], [3.578, 5.48, 19.497], [9.645, 0.679, 17.8], [7.049, 0.24, 19.649], [8.778, 2.534, 23.714], [1.784, 0.092, 23.664], [0.036, 1.384, 23.292], [0.04, 0.131, 21.709], [8.655, 2.82, 18.314], [8.791, 9.222, 22.195], [8.79, 0.094, 23.666], [0.035, 2.857, 21.906], [3.537, 6.633, 23.291], [5.253, 1.43, 19.854], [5.267, 6.676, 19.796], [5.286, 7.783, 23.718], [6.857, 5.398, 19.627], [5.282, 0.092, 23.651], [2.328, 6.104, 16.705], [7.044, 0.126, 21.708], [1.788, 3.97, 22.187], [8.742, 4.449, 19.975], [1.916, 4.226, 20.105], [3.736, 9.315, 18.002], [5.318, 2.7, 18.37], [9.038, 8.193, 16.701], [8.782, 3.968, 22.189], [7.023, 5.379, 21.708], [0.197, 5.117, 19.464], [3.472, 0.112, 19.538], [8.772, 1.63, 19.955], [5.28, 3.973, 22.191], [1.789, 2.535, 23.715], [7.341, 6.851, 18.292], [1.787, 7.785, 23.717], [1.718, 1.333, 19.173], [1.714, 9.531, 20.08], [5.327, 9.412, 20.046], [7.041, 8.103, 21.906], [6.941, 4.04, 18.132], [5.282, 5.341, 23.669], [7.044, 1.533, 17.946], [3.525, 0.124, 21.703], [0.824, 6.974, 15.53], [5.288, 9.214, 22.188], [5.279, 2.533, 23.715], [1.721, 6.262, 18.683], [3.538, 8.099, 21.898], [4.025, 6.52, 17.703], [3.532, 1.384, 23.284], [1.983, 2.783, 17.732], [3.534, 2.847, 21.89], [5.229, 4.124, 20.013], [7.036, 6.632, 23.293], [0.04, 8.103, 21.896], [0.041, 5.38, 21.704], [7.029, 2.853, 21.896], [-0.032, 0.237, 19.651], [0.04, 6.637, 23.286], [1.788, 9.221, 22.189], [3.541, 5.376, 21.707], [5.375, 8.068, 18.154], [9.818, 1.929, 13.755], [2.695, 8.552, 14.754], [7.032, 1.386, 23.287], [8.792, 7.783, 23.718], [6.34, 2.689, 15.216], [3.636, 4.006, 18.007], [8.333, 2.143, 14.859], [3.878, 0.884, 12.674], [2.959, -0.048, 16.247], [8.012, 5.997, 15.757], [1.467, 4.413, 16.387], [7.991, 0.394, 15.131], [3.595, 6.085, 15.023], [5.789, 8.112, 11.443], [8.657, 1.654, 11.67], [9.043, 3.145, 16.191], [10.024, 5.014, 15.227], [7.455, 9.557, 11.265], [0.391, 8.941, 13.611], [3.57, 0.916, 14.366], [9.172, 7.613, 11.994], [0.124, 3.383, 18.464], [5.977, 6.342, 14.809], [9.695, 5.815, 17.704], [8.826, 9.51, 20.047], [1.45, 2.275, 13.971], [7.611, 2.936, 13.149]]}, "notes_on_the_results": {"known_limit": "Where our DFT code holds a lanthanide's 4f shell in the core, it uses pslibrary's PAW files with an added f projector. That projector was set by agreement with VASP, so a repeat in VASP isn't wholly independent. "}, "run_times": ["melt and quench of 2 cells with the learned potential PET-MAD, 64 runs (165 atoms): 2,053 to 5,616 s each on 4 vCPUs (AMD EPYC, Intel Xeon).", "r²SCAN relaxation in our DFT code, 128 runs (165 atoms): 130 to 933 s each on 16 vCPUs (AMD EPYC, Intel Xeon).", "HSE06 single point in our DFT code, 4 runs (165 atoms): 661 to 766 s each on 16 vCPUs (AMD EPYC)."]}